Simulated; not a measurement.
{"material": "amorphous SiO₂/largely crystalline HfO₂ with an oxide layer of 75% Ca and 25% V", "family": "dipole layers between amorphous silica and largely crystalline hafnia", "design": {"dopant": "Ca", "codopant": "V", "share": 25}, "added_cations_1e14_per_cm2": {"Ca": 5.44, "V": 1.81}, "method": "Learned potentials made this structure. NEP89 quenched the two films, and PET-MAD relaxed them, and then, with every mass set to 25 u, melted the middle of the stack at 5000 K, held it at 3200 K for 4.5 ps, cooled it to 1400 K in 9 ps and then to 100 K, and relaxed it. r²SCAN at 500 eV (PAW, Γ point, dipole correction) then relaxed it for up to 12 steps, towards 0.12 eV/Å. Atoms tagged 0 stayed where the potentials put them, and those tagged 2 moved as one body. The undoped stacks' and crystalline oxides' values were calculated beforehand in the DFT code, with the same PAW files. A threshold shift is the vacuum step of a blank, which is the same stack with a layer of HfO₂, less this stack's.", "check_against_measurements": "This method missed its check: for six elements, differences between mean shifts were 0.32 V off, where 0.25 was allowed and predicting no change gives 0.44. That supports a large change's direction, and not its size. The other quantities are unchecked. No measured shift was compared for Ca. No measured shift was compared for V.", "limits": "There is no silicon channel, gate metal or fixed charge, and the layer was put at the interface by hand. The potentials have no explicit long-range electrostatics. PET-MAD's energies favour large dipoles more than r²SCAN's do, so it probably exaggerates differences between layers. The slab's free faces can set its gap. The melt's height is fixed by an assumed volume for each oxide, which the added thickness mostly repeats.", "note": "This is one small glass. Its step scatters from glass to glass by 0.6 to 1.2 V, depending on the layer, so only the mean of many is a prediction. A state's shares are as the DFT code divides it among the atoms, and another division would give other shares.", "zero_of_the_shifts": "The blank only adds HfO₂ to HfO₂, which should shift nothing, yet its vacuum step lies 0.26 ± 0.05 V from that of the stack with no layer, for an unknown cause. So the zero of these shifts is unsure by about that much, and those from the blank were mostly more negative than the measured ones.", "threshold_shift_of_all_cells_V": {"mean": -0.585, "standard_error": 0.078, "cells": 127, "mean_from_the_stack_with_no_layer": -0.326}, "r2SCAN": {"vacuum_step_hafnia_less_silica_eV": -0.74, "slab_gap_eV": 2.03, "highest_filled_state_shares": {"O": 0.94, "Si": 0.0, "Hf": 0.04, "Ca": 0.02, "V": 0.0}, "lowest_empty_state_shares": {"O": 0.23, "Si": 0.0, "Hf": 0.03, "Ca": 0.0, "V": 0.74}, "threshold_shift_V": -0.804, "largest_force_left_eV_per_angstrom": 0.106, "dopants": {"Ca": {"effective_coordination_number": 4.51, "oxygen_bond_angstrom": 2.33, "share_of_its_oxygens_on_Si": 0.47, "share_of_its_oxygens_on_Hf": 0.47}, "V": {"effective_coordination_number": 4.38, "oxygen_bond_angstrom": 1.784, "share_of_its_oxygens_on_Si": 0.09, "share_of_its_oxygens_on_Hf": 0.73}}, "Si_O_Si_bridges": 43, "oxygens_on_one_Si": 10, "O_O_bonds": 0}, "structure_from_the_learned_potentials": {"cell_angstrom": [10.5, 10.5, 29.0], "elements": "O Si Si Si O O O Si O O O O O O O Si O O Si Si O O Si O O Si O O Si O Si O Si O Si O O O Si O O O O O Si Si O O O Si O O O O Si O O Si O O O O O Si O Si O Si Si Si O O O O O Hf O Hf O O Hf Hf Hf Hf Hf O O O Hf O O O O Hf O Hf O O O O O O O O O O O O O Hf O Hf Hf O Hf Hf O O O O Hf Hf O O O Hf O O Hf O Hf Hf Hf O O O Hf O O O O Hf O O O Ca O O Ca Ca Ca O O O O V O V Ca O O O Ca", "tags": "1110101001101010110001001000111010000111111011110110101010000101001110101111211111112121212222212212122212221221222111112111222111222211221221211111111111111111111", "positions_angstrom": [[0.004, 8.161, 12.836], [7.247, 9.912, 10.22], [1.335, 7.522, 12.088], [6.634, 8.382, 7.483], [6.416, 2.082, 12.739], [3.826, 2.789, 8.798], [8.818, 10.318, 10.08], [9.465, 2.589, 8.251], [0.504, 2.255, 7.787], [8.849, 7.097, 10.602], [0.972, 7.701, 10.513], [0.215, 10.23, 7.744], [4.895, 0.101, 12.906], [9.564, 5.928, 6.063], [6.27, 0.66, 10.54], [0.152, 10.073, 6.109], [0.434, 3.549, 12.361], [7.319, 4.176, 11.47], [8.408, 1.641, 5.814], [4.251, 2.934, 7.258], [5.741, 6.997, 7.485], [4.944, 2.139, 16.15], [5.97, 5.375, 7.406], [7.142, 5.053, 6.342], [6.357, 6.494, 10.946], [5.689, 0.572, 6.076], [8.088, 7.968, 6.94], [10.138, 7.206, 8.374], [9.876, 0.953, 10.525], [1.542, 5.893, 12.339], [6.27, 4.951, 10.471], [8.391, 1.663, 7.449], [3.748, 3.249, 10.346], [6.766, 9.087, 8.925], [2.854, 0.858, 6.122], [1.548, 0.157, 5.45], [4.211, 0.313, 5.406], [0.925, 0.749, 9.968], [10.265, 6.797, 9.9], [6.56, 4.22, 14.161], [4.783, 4.413, 10.759], [0.664, 1.695, 14.289], [2.295, 3.847, 10.654], [4.683, 4.481, 6.959], [9.342, 7.626, 13.844], [4.109, 9.143, 16.221], [7.947, 7.116, 13.095], [9.345, 2.334, 9.837], [3.076, 2.492, 6.197], [7.291, 3.448, 12.943], [0.142, 5.243, 10.231], [6.43, 4.784, 8.842], [7.14, 8.927, 11.495], [9.149, 4.119, 7.854], [7.571, 7.379, 11.538], [2.651, 0.53, 7.732], [2.619, 8.18, 12.705], [9.586, 7.378, 6.84], [9.504, 0.503, 5.415], [8.792, 3.213, 5.415], [6.974, 1.133, 5.225], [4.093, 1.967, 11.278], [6.045, 9.573, 6.57], [5.398, 1.144, 11.843], [5.433, 1.809, 7.113], [8.686, 4.574, 6.36], [9.947, 1.08, 12.114], [10.224, 2.334, 13.154], [1.1, 4.63, 11.399], [1.196, 0.878, 8.366], [8.73, 2.926, 13.485], [10.424, 8.464, 5.943], [3.874, 10.049, 17.603], [3.027, 2.469, 18.2], [8.35, 2.616, 20.097], [8.444, 6.671, 18.422], [10.07, 1.216, 21.959], [3.06, 3.918, 19.619], [4.835, 7.86, 20.028], [8.141, 5.117, 19.636], [4.867, 1.36, 18.236], [10.049, 3.929, 19.662], [10.064, 9.253, 19.679], [6.544, 9.252, 19.609], [6.57, 4.995, 23.348], [1.251, 2.562, 20.053], [4.821, 8.947, 23.712], [6.651, 7.715, 18.137], [4.822, 7.579, 22.242], [1.302, 5.086, 19.96], [3.066, 3.744, 21.762], [6.57, 6.462, 21.953], [10.073, 3.744, 21.765], [10.07, 4.993, 23.351], [3.068, 1.215, 21.957], [5.309, 4.044, 15.733], [4.817, 3.697, 23.713], [1.323, 8.943, 23.714], [5.819, 5.211, 17.242], [10.069, 6.463, 21.958], [4.821, 2.579, 20.065], [1.322, 3.696, 23.725], [1.319, 0.886, 23.775], [8.32, 0.89, 23.773], [4.801, 10.448, 19.891], [8.316, 6.141, 23.772], [6.577, 3.742, 21.765], [4.821, 0.888, 23.767], [4.877, 5.112, 19.764], [4.82, 2.328, 22.241], [6.577, 8.992, 21.759], [8.22, 1.278, 18.202], [1.319, 7.578, 22.239], [1.319, 6.14, 23.772], [8.321, 7.58, 22.24], [1.328, 6.549, 18.522], [2.784, 9.198, 15.303], [1.502, 10.473, 19.554], [4.484, 7.49, 16.329], [1.273, 7.917, 20.153], [10.07, 10.24, 23.345], [3.182, 9.247, 19.622], [1.506, 1.081, 16.888], [6.593, 2.64, 18.145], [3.072, 6.464, 21.958], [6.572, 10.243, 23.344], [10.072, 8.992, 21.758], [8.36, 7.877, 20.13], [6.508, 3.899, 19.687], [10.118, 5.328, 18.102], [1.319, 2.331, 22.248], [8.322, 2.332, 22.246], [3.069, 10.24, 23.344], [8.325, 3.698, 23.723], [1.114, 6.485, 16.383], [10.083, 7.893, 18.21], [3.069, 4.992, 23.349], [6.574, 1.214, 21.954], [8.294, 10.347, 19.795], [4.822, 6.14, 23.775], [8.323, 8.946, 23.715], [4.667, 6.575, 18.27], [3.069, 8.992, 21.757], [10.468, 4.062, 15.767], [3.585, 4.613, 15.119], [2.774, 6.82, 14.808], [2.939, 7.784, 18.288], [8.333, 1.073, 16.247], [10.195, 0.0, 15.75], [2.804, 10.253, 13.369], [2.051, 3.088, 15.896], [10.141, 2.557, 18.162], [6.529, 0.099, 18.053], [2.984, 5.286, 18.075], [5.499, 9.597, 15.535], [0.988, 1.342, 18.438], [8.913, 8.726, 14.916], [10.122, 5.631, 16.019], [6.823, 7.789, 15.722], [10.074, 0.143, 18.132], [9.986, 6.22, 14.355], [8.436, 6.235, 16.427], [6.506, 0.86, 14.9]]}, "structure_after_r2SCAN": {"cell_angstrom": [10.5, 10.5, 29.0], "elements": "O Si Si Si O O O Si O O O O O O O Si O O Si Si O O Si O O Si O O Si O Si O Si O Si O O O Si O O O O O Si Si O O O Si O O O O Si O O Si O O O O O Si O Si O Si Si Si O O O O O Hf O Hf O O Hf Hf Hf Hf Hf O O O Hf O O O O Hf O Hf O O O O O O O O O O O O O Hf O Hf Hf O Hf Hf O O O O Hf Hf O O O Hf O O Hf O Hf Hf Hf O O O Hf O O O O Hf O O O Ca O O Ca Ca Ca O O O O V O V Ca O O O Ca", "tags": "1110101001101010110001001000111010000111111011110110101010000101001110101111211111112121212222212212122212221221222111112111222111222211221221211111111111111111111", "positions_angstrom": [[-0.023, 8.074, 12.877], [7.212, 9.9, 10.232], [1.305, 7.469, 12.094], [6.634, 8.382, 7.483], [6.412, 1.972, 12.738], [3.826, 2.789, 8.798], [8.771, 10.331, 10.068], [9.465, 2.589, 8.251], [0.504, 2.255, 7.787], [8.792, 7.09, 10.554], [0.924, 7.672, 10.53], [0.215, 10.23, 7.744], [4.756, 0.104, 12.906], [9.564, 5.928, 6.063], [6.181, 0.603, 10.541], [0.152, 10.073, 6.109], [0.425, 3.486, 12.353], [7.203, 4.124, 11.481], [8.408, 1.641, 5.814], [4.251, 2.934, 7.258], [5.741, 6.997, 7.485], [4.728, 1.99, 16.137], [5.97, 5.375, 7.406], [7.142, 5.053, 6.342], [6.31, 6.49, 10.942], [5.689, 0.572, 6.076], [8.088, 7.968, 6.94], [10.138, 7.206, 8.374], [9.848, 0.945, 10.513], [1.51, 5.837, 12.33], [6.212, 4.95, 10.468], [8.391, 1.663, 7.449], [3.709, 3.274, 10.332], [6.766, 9.087, 8.925], [2.854, 0.858, 6.122], [1.548, 0.157, 5.45], [4.211, 0.313, 5.406], [0.898, 0.736, 9.962], [10.226, 6.778, 9.898], [6.464, 4.097, 14.174], [4.694, 4.488, 10.713], [0.605, 1.614, 14.267], [2.23, 3.821, 10.598], [4.683, 4.481, 6.959], [9.296, 7.513, 13.854], [3.968, 8.929, 16.206], [7.923, 7.025, 13.056], [9.34, 2.34, 9.836], [3.076, 2.492, 6.197], [7.228, 3.373, 12.948], [0.075, 5.222, 10.242], [6.43, 4.784, 8.842], [7.134, 8.915, 11.512], [9.149, 4.119, 7.854], [7.539, 7.359, 11.521], [2.651, 0.53, 7.732], [2.596, 8.12, 12.693], [9.586, 7.378, 6.84], [9.504, 0.503, 5.415], [8.792, 3.213, 5.415], [6.974, 1.133, 5.225], [4.09, 2.025, 11.282], [6.045, 9.573, 6.57], [5.326, 1.114, 11.842], [5.433, 1.809, 7.113], [8.686, 4.574, 6.36], [9.896, 1.045, 12.1], [10.179, 2.29, 13.141], [1.049, 4.585, 11.383], [1.196, 0.878, 8.366], [8.699, 2.913, 13.449], [10.424, 8.464, 5.943], [3.745, 9.821, 17.59], [2.791, 2.18, 18.243], [8.194, 2.411, 20.036], [8.283, 6.47, 18.386], [9.902, 1.017, 21.923], [2.883, 3.71, 19.608], [4.687, 7.659, 19.992], [7.983, 4.908, 19.595], [4.712, 1.146, 18.232], [9.88, 3.724, 19.619], [9.917, 9.067, 19.63], [6.391, 9.044, 19.58], [6.402, 4.796, 23.312], [1.078, 2.36, 20.042], [4.653, 8.748, 23.676], [6.504, 7.522, 18.091], [4.653, 7.38, 22.206], [1.132, 4.886, 19.935], [2.898, 3.546, 21.726], [6.402, 6.264, 21.917], [9.905, 3.545, 21.729], [9.901, 4.794, 23.315], [2.9, 1.016, 21.921], [5.201, 3.881, 15.742], [4.649, 3.499, 23.677], [1.154, 8.745, 23.678], [5.711, 4.986, 17.296], [9.901, 6.264, 21.922], [4.656, 2.382, 20.022], [1.154, 3.498, 23.689], [1.151, 0.687, 23.738], [8.152, 0.691, 23.737], [4.64, 10.248, 19.878], [8.148, 5.943, 23.736], [6.409, 3.543, 21.729], [4.653, 0.689, 23.73], [4.702, 4.919, 19.773], [4.652, 2.13, 22.205], [6.409, 8.793, 21.723], [8.06, 1.08, 18.193], [1.151, 7.379, 22.203], [1.151, 5.941, 23.736], [8.152, 7.382, 22.204], [1.174, 6.346, 18.503], [2.628, 8.98, 15.317], [1.359, 10.271, 19.488], [4.366, 7.286, 16.313], [1.112, 7.727, 20.113], [9.902, 10.042, 23.309], [3.026, 9.039, 19.595], [1.358, 0.906, 16.816], [6.414, 2.433, 18.117], [2.904, 6.265, 21.921], [6.404, 10.045, 23.308], [9.904, 8.794, 21.722], [8.195, 7.672, 20.088], [6.332, 3.717, 19.644], [9.958, 5.13, 18.058], [1.151, 2.132, 22.212], [8.154, 2.134, 22.21], [2.901, 10.041, 23.308], [8.157, 3.499, 23.687], [1.009, 6.272, 16.38], [9.924, 7.691, 18.178], [2.901, 4.794, 23.313], [6.406, 1.016, 21.918], [8.133, 10.141, 19.766], [4.654, 5.941, 23.739], [8.155, 8.748, 23.679], [4.515, 6.363, 18.264], [2.901, 8.793, 21.721], [10.342, 3.886, 15.712], [3.5, 4.478, 15.122], [2.65, 6.64, 14.782], [2.794, 7.558, 18.269], [8.149, 0.94, 16.225], [10.031, -0.079, 15.73], [2.692, 10.159, 13.459], [1.957, 2.924, 15.87], [10.046, 2.386, 18.098], [6.37, -0.104, 18.025], [2.834, 5.043, 18.051], [5.327, 9.417, 15.48], [0.902, 1.18, 18.394], [8.83, 8.595, 14.925], [10.001, 5.451, 16.002], [6.712, 7.649, 15.697], [9.919, -0.023, 18.109], [9.926, 6.097, 14.344], [8.31, 6.064, 16.376], [6.317, 0.711, 14.89]]}, "run_times": ["melt and quench of 2 cells with the learned potential PET-MAD, 64 runs (163 atoms): 2,409 to 5,309 s each on 4 vCPUs (AMD EPYC, Intel Xeon).", "r²SCAN relaxation, 127 runs (163 atoms): 123 to 1,104 s each on 16 vCPUs (AMD EPYC, Intel Xeon).", "HSE06 single point, 4 runs (163 atoms): 705 to 958 s each on 16 vCPUs (AMD EPYC, Intel Xeon)."]}